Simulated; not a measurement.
{"compound": "Sn(OCH2tBu)2", "formula": "C10H22O2Sn", "g_per_mol": 293.0, "ligands_with_charges_guessed_from_their_bond_lengths": {"OCH2tBu": "CC(C)(C)C[O-], bound by 1 O"}, "crystal": "The start is a measured structure (at 168 K, Timothy J. Boyle et al., 2002, doi:10.1021/ic011247f; COD 4317953). As it's used here, it's in P1 and is made of molecules that are joined by long bonds, with 2 C10H22O2Sn in a primitive cell.", "method": "Plane-wave PAW DFT in VASP 6.6.1, at 520 eV, without spin–orbit coupling. rev-vdW-DF2 relaxed the crystal, with its cell and in its starting symmetry unless a mode at Γ proved clearly unstable, and the free molecule. r²SCAN-D4, r²SCAN+rVV10 and, in all but the dearest crystals, PBE0-D4 are single points on those structures. The compound is taken to stay this crystal and to evaporate whole: melting, other crystal forms, the loss of a ligand and decomposition weren't calculated, so a value doesn't show that it can be sublimed. Each molecule is in a cube that keeps it over 9 Å from its images, with a dipole correction. The crystal's k-mesh is 3×2×2 for its energies, in a primitive cell of 6.2×9.4×11.1 Å. PBE0's exact exchange is cut off at 7 Å in both phases. No larger or smaller molecule was tried in the vapour. Every method shares rev-vdW-DF2's harmonic vibrations. The crystal has no thermal expansion or disorder, which overstates the entropy of sublimation and the pressure. The gas is ideal, with one conformer and any mirror image. Above its melting point the real pressure is the liquid's, which is lower. The vibrations come from finite differences, of 0.015 Å in the gas and 0.015 Å in the crystal, in a cell of 140 atoms at one k-point, with Phonopy and no dipole–dipole correction. Imaginary modes count as real, and none as under 8 cm⁻¹. By our own approximation, each group that can turn has a weak further spring, so that its entropy tends to a free rotor's and doesn't grow without limit.", "known_errors": ["In a check against measurements, rev-vdW-DF2 met our marks for enthalpies and temperatures, but missed our mark for changes between like compounds. They're mostly halides, carbonyls, cyclopentadienyls and β-diketonates, with no amide or alkoxide. Some vibrations, single points and gases' shapes were redone after its first scores.", "On 69 measured crystals the enthalpy's mean error was 13% in rev-vdW-DF2, 13% in r²SCAN-D4, 19% in r²SCAN+rVV10 and 11% in PBE0-D4, with biases of +8%, +3%, +17% and +3%. Part of that is the measurements', as two of one compound differ by 13% on average, in the 39 that have several. In rev-vdW-DF2 the change between 92 like pairs was off by 14 kJ/mol (81% of its mean size), with the right sign in 40 of the 53 changes of 10 kJ/mol or more.", "On 29, the kelvins at which a measured pressure is reached were off by 8%, 12%, 8% and 12%, in that order of methods, and the pressures by a mean 1.0, 1.6, 1.0 and 1.7 powers of ten. For the 16 metal-organics, hypothetical packings included, log10 of the calculated pressure over the measured one averaged +1.2, +1.9, +0.1 and +2.4, and 9 M(acac)3's entropies of sublimation were 12 to 20% too high, which r²SCAN+rVV10's high enthalpies offset.", "Hypothetical packings were off by 24% in 25 enthalpies and 15% in 6 temperatures, in rev-vdW-DF2. The worst temperature, ZrBr4's, was off by -44%.", "A second DFT program, our DFT code, repeated 44 early crystals' static energies on the same structures. It differed by a mean 1.5% in r²SCAN+rVV10, but was always lower in rev-vdW-DF2: by 4 to 7% for compounds with carbon, and by up to 18% for halides.", "In small crystals, 680 eV (six tested) or finer grids (five) moved the static energies by 0.6% at most. Another 3 Å on the least vacuum and the mesh's least repeat (eleven) moved them by up to 0.3%, or 2% in SbI3. A larger cell for the vibrations moved six crystals' entropies by up to 1.6%, and their lowest optical modes by up to 7%, but in 39 whose first cell had forces of over 0.04 eV/Å it moved the entropy by up to 6%, and in 17 of those a low mode by 10 to 58%. ", "For a random 30 early molecules of over 35 atoms, a longer search of the gas's shapes, from another seed, gained at most 0.6 kJ/mol (0.3% of the static energy). "], "spin": {"net_unpaired_electrons": "0", "about": "No other spin of the crystal's own molecule was calculated."}, "sublimation": [{"change": "Sn(OCH2tBu)2, crystal → Sn(OCH2tBu)2, gas", "static_energy_kJ_per_mol": {"rev-vdW-DF2": 171.1, "r²SCAN-D4": 168.0, "r²SCAN+rVV10": 184.7, "PBE0-D4": 166.7, "range": "18.0 kJ/mol, 10% of their mean size"}, "enthalpy_at_298_K_kJ_per_mol": {"rev-vdW-DF2": 167.1, "r²SCAN-D4": 164.1, "r²SCAN+rVV10": 180.7, "PBE0-D4": 162.8, "range": "17.9 kJ/mol, 11% of their mean size"}, "entropy_at_298_K_and_1_bar_J_per_mol_K": 257, "zero_point_change_kJ_per_mol": -3.6}], "vapour_pressure_over_the_crystal": {"°C": [25, 225, 275, 325], "log10_Pa": {"r²SCAN-D4": [-10.3, 1.1, 2.7, 3.9], "r²SCAN+rVV10": [-13.2, -0.6, 1.1, 2.5], "PBE0-D4": [-10.1, 1.3, 2.8, 4.0]}, "K_at_which_it_is_133_Pa_(1_Torr)": {"rev-vdW-DF2": 540, "r²SCAN-D4": 529, "r²SCAN+rVV10": 585, "PBE0-D4": 525, "range": "60 K, 11% of their mean size"}}, "parts_of_the_first_static_energy_kJ_per_mol": {"parting_the_rigid_molecules_in_rev-vdW-DF2": 229.9, "their_relaxing_in_the_gas_in_rev-vdW-DF2": -58.8, "the_D4_term_of_r²SCAN-D4": 58.2, "the_D4_term_of_PBE0-D4": 102.5}, "in_rev-vdW-DF2": {"mean_bonds_Å": {"gas": {"Sn–O": 2.008}}, "crystal": {"density_g_per_cm3": 1.582, "short_contacts_between_molecules_Å": {"H···H": 2.02, "O···O": 2.76, "O···H": 2.59, "Sn···O": 2.38}, "lowest_optical_modes_at_Γ_cm-1": "35 43 51 55 66 66 70 75 82 91 92 105", "space_group": "P1", "hall_symbol": "P 1", "cell_Å_and_degrees": [6.173, 9.428, 11.142, 73.791, 81.873, 84.173], "fractional_sites": "Sn 0.7382 0.9591 0.7722; Sn 0.2561 0.7510 0.8268; O 0.5598 0.7957 0.9183; O 0.9479 0.7894 0.7083; O 0.0466 0.9208 0.8906; O 0.4348 0.9143 0.6805; C 0.5892 0.7473 0.1937; C 0.3262 0.5896 0.1478; C 0.7018 0.4839 0.2000; C 0.9233 0.7055 0.4659; C 0.8744 0.4487 0.6039; C 0.2242 0.5687 0.5913; C 0.6639 0.6651 0.9942; C 0.8688 0.6539 0.7026; C 0.5680 0.6228 0.1338; C 0.9752 0.5959 0.5900; C 0.7710 0.1419 0.0074; C 0.0727 0.0056 0.1325; C 0.1210 0.2621 0.9939; C 0.2938 0.2264 0.3987; C 0.6692 0.1207 0.4514; C 0.4069 0.9631 0.4048; C 0.1259 0.0565 0.8958; C 0.3308 0.0449 0.6045; C 0.0202 0.1148 0.0084; C 0.4275 0.0874 0.4650; H 0.7625 0.7639 0.1957; H 0.5081 0.7211 0.2913; H 0.5119 0.8518 0.1406; H 0.2254 0.6889 0.1036; H 0.2607 0.5538 0.2482; H 0.3052 0.5006 0.1045; H 0.6841 0.3895 0.1627; H 0.6466 0.4516 0.3018; H 0.8777 0.5038 0.1878; H 0.9695 0.8171 0.4600; H 0.7469 0.7120 0.4573; H 0.0127 0.6709 0.3846; H 0.6940 0.4635 0.6082; H 0.9154 0.3643 0.6900; H 0.9365 0.4043 0.5230; H 0.2985 0.5262 0.5110; H 0.2658 0.4867 0.6786; H 0.3014 0.6720 0.5831; H 0.8407 0.6809 0.9891; H 0.6508 0.5697 0.9558; H 0.6893 0.6690 0.6984; H 0.8968 0.5660 0.7902; H 0.6971 0.1847 0.0877; H 0.6938 0.0386 0.0160; H 0.7291 0.2237 0.9201; H 0.2493 0.9990 0.1406; H 0.0261 0.8939 0.1390; H 0.9841 0.0407 0.2137; H 0.3014 0.2473 0.9893; H 0.0796 0.3462 0.9077; H 0.0593 0.3068 0.0747; H 0.3114 0.3207 0.4362; H 0.1179 0.2065 0.4108; H 0.3493 0.2588 0.2970; H 0.7351 0.1567 0.3511; H 0.7699 0.0214 0.4957; H 0.6897 0.2096 0.4950; H 0.2338 0.9466 0.4022; H 0.4837 0.8584 0.4581; H 0.4888 0.9893 0.3074; H 0.0974 0.1442 0.8082; H 0.3055 0.0415 0.8996; H 0.3433 0.1402 0.6430; H 0.1541 0.0289 0.6092"}, "gas": {"Sn(OCH2tBu)2": {"search": "The learned potential OrbMol-v2 relaxed 40 shaken starts, with any groups turned, and no other isomer tried. DFT relaxed the shape that it has in the crystal's start, and the potential's lowest. The second ended lower, by 10.0 kJ/mol.", "ligand_atoms_at_bonding_distance": "Sn has 2 O", "dipole_D": 1.75, "symmetry_within_0.3_Å": {"symmetry_number": 1, "is_chiral": true}, "lowest_modes_cm-1": "26 34 38 40 56 73 118 163 197 204 215 242", "structure_Å": "Sn 1.168 1.032 0.002; O 0.831 -0.951 -0.158; O -0.313 1.546 -1.237; C -0.527 -3.346 0.838; C 1.496 -3.755 2.272; C 0.102 -1.702 2.632; C -2.713 0.558 0.217; C -3.608 -0.105 -2.027; C -3.137 2.314 -1.528; C 1.539 -1.940 0.577; C -1.260 0.665 -1.841; C 0.639 -2.684 1.584; C -2.684 0.869 -1.284; H -0.156 -4.080 0.103; H -1.120 -2.595 0.296; H -1.191 -3.874 1.541; H 1.909 -4.466 1.538; H 0.895 -4.328 2.995; H 2.339 -3.302 2.820; H 0.927 -1.204 3.170; H -0.515 -2.227 3.378; H -0.527 -0.927 2.166; H -2.061 1.247 0.778; H -2.379 -0.474 0.415; H -3.734 0.669 0.617; H -3.595 0.084 -3.112; H -4.648 0.003 -1.678; H -3.302 -1.151 -1.859; H -4.152 2.477 -1.131; H -3.153 2.544 -2.606; H -2.454 3.024 -1.040; H 2.402 -1.508 1.131; H 1.951 -2.676 -0.142; H -0.964 -0.391 -1.704; H -1.272 0.882 -2.927"}}}, "notes_on_the_results": {"doubts": ["In the gas Sn–O is over 6% from the crystal's length, so the molecule's own bonding changes as it leaves."]}, "run_times": ["r²SCAN single point on a molecule, to choose its spin, in VASP (35 atoms): 52 s on 16 vCPUs (AMD EPYC).", "rev-vdW-DF2 relaxation of a crystal and its cell in VASP (70 atoms): 826 s on 16 vCPUs (AMD EPYC).", "rev-vdW-DF2 force constants of a crystal by finite differences in VASP, 3 runs (140 atoms): 4,169 to 9,565 s each on 16 vCPUs (AMD EPYC, Intel Xeon).", "phonons and free energies from the force constants, in Phonopy (70 atoms): 4 s on 4 vCPUs (AMD EPYC).", "single points on a crystal, up to r²SCAN+rVV10, in VASP (70 atoms): 351 s on 16 vCPUs (AMD EPYC).", "single points on a crystal, up to PBE0, in VASP (70 atoms): 3,567 s on 16 vCPUs (AMD EPYC).", "rev-vdW-DF2 single point on a molecule in its crystal's shape, in VASP, 2 runs (35 atoms): 98 to 122 s each on 16 vCPUs (AMD EPYC, Intel Xeon).", "a search of a molecule's shapes, with the learned potential OrbMol-v2 (35 atoms): 112 s on 8 vCPUs (AMD EPYC).", "rev-vdW-DF2 relaxation of a molecule in VASP, 2 runs (35 atoms): 400 to 1,088 s each on 16 vCPUs (AMD EPYC).", "rev-vdW-DF2 force constants of a molecule by finite differences in VASP, 5 runs (35 atoms): 1,650 to 2,261 s each on 16 vCPUs (AMD EPYC, Intel Xeon).", "single points on a molecule, up to r²SCAN+rVV10, in VASP (35 atoms): 273 s on 16 vCPUs (Intel Xeon).", "single points on a molecule, up to PBE0, in VASP (35 atoms): 273 s on 16 vCPUs (AMD EPYC)."]}